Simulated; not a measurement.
{"material": "amorphous Si₁O₁.₇₁N₀.₁₉ on Ge", "family": "amorphous insulators on silicon, germanium and other cubic channels", "design": {"channel": "Ge", "host": "Si", "guest": null, "share": 0.4, "nitrogen": 0.1}, "what": "one periodic stack of amorphous Si₁O₁.₇₁N₀.₁₉ and Ge(001), with two interfaces", "formula": "Ge88N12O98Si50", "method": "A stack is periodic, with two abrupt interfaces on Ge(001), and has no native oxide, interlayer, hydrogen or fixed charge. The insulator has just enough extra anions to take the electrons of the faces' cut bonds. The insulator was melted and quenched between the faces by the learned potential PET-MAD, with every mass set to 25 u, under restraints that keep the channel whole, its back bonds free of anions, the anions apart and the film unpolarised. Then r²SCAN relaxed it for up to about eight steps at one k-point, with the channel's inner planes held, and lined up the two sides by the potentials at their atoms. The insulator's edges are medians over 6 cells of the glass alone, which PET-MAD quenched and r²SCAN relaxed. They are from PBE0 with 1/ε∞ of exact exchange, in one snapshot of PET-MAD's zero-point and 300 K vibrations. The channel's edges are HSE06's at r²SCAN's lattice, with the valence edge raised as spin–orbit coupling raises r²SCAN's. The code is our DFT code, but for the channel's lattice and spin–orbit shift and the glass's ε∞, which are VASP's.", "check_against_measurements": {"summary": "This method failed its check, against internal photoemission from one group on 12 channels and photoemission from seven groups on silicon. Between channels, a change in the insulator's conduction edge over the channel's valence edge was 0.68 eV off (root mean square), where 0.5 was allowed and predicting no change gives 0.70. A change of insulator was 0.69 eV off for electrons, against 0.64, and 0.87 for holes, against 0.92. Without silica, both were about twice as far off as predicting no change. Against internal photoemission, the conduction edges of insulators other than silica lay 0.5 eV too low on silicon, on average, and 0.5 eV too high on germanium. Barriers for holes were 0.7 eV too high on average, and Al₂O₃'s and HfO₂'s on silicon 0.9 to 2.3 eV too high. Nine of the alloy channels weren't compared, SiGe among them. The channel's gap, which the barrier for electrons subtracts, is unchecked, as are the density, the permittivity and the bonds.", "properties": {}}, "caveats": ["The potential feels no long-range field, and it sets where the ions near the interface end up, and so the interface's dipole. Melting eight pairs again in r²SCAN moved their mean barriers by up to 0.7 eV, and the standard errors leave that out.", "A stack has a gap if r²SCAN gives it over 0.3 eV at its one k-point. The others are averaged in, and the mean is unsound if they are the majority.", "By our own rule, a cell is partly crystallised if its cations' strongest Bragg peak is over half a perfect crystal's. Glassy ones have 0.15 to 0.4 of it, and some lie between.", "The hybrid's gaps of these glasses can miss those of real films by about 2 eV either way. Silica's is 9.9 eV against a measured 8.9 (Afanas'ev and Stesmans, 2000)."], "this_stack": {"electron_barrier_ev": null, "hole_barrier_ev": null, "r2scan_gap_at_one_k_point_ev": 0.056}, "mean_of_all_stacks": {"electron_barrier_ev": null, "hole_barrier_ev": null, "percent_with_a_gap": 40.0}, "partly_crystallised": false, "strongest_bragg_peak_of_the_cations": 0.239, "mean_atom_of_the_channel_faces": {"bonds_to_insulator_anions": 1.812, "bonds_to_insulator_cations": 0.125, "bonds_along_the_face": 0.125, "share_with_under_four_bonds": 0.062}, "largest_force_left_ev_angstrom": 0.194, "quench_ps": 13.8, "structure_from_learned_potential": {"lattice_angstrom": [[11.361, 0.0, 0.0], [0.0, 11.361, 0.0], [0.0, 0.0, 33.719]], "sites_fractional": [["Ge", 0.9386, 0.9588, 0.4253], ["Ge", 0.2819, 0.2819, 0.4127], ["Ge", 0.9671, 0.4571, 0.423], ["Ge", 0.2658, 0.7575, 0.421], ["Ge", 0.5509, 0.0639, 0.4231], ["Ge", 0.7598, 0.25, 0.41], ["Ge", 0.4925, 0.4841, 0.4231], ["Ge", 0.7717, 0.7822, 0.4265], ["Ge", 0.1231, 0.3797, 0.377], ["Ge", 0.3882, 0.1272, 0.3773], ["Ge", 0.1134, 0.8756, 0.3851], ["Ge", 0.3795, 0.6223, 0.3795], ["Ge", 0.6257, 0.381, 0.3762], ["Ge", 0.8807, 0.1113, 0.3746], ["Ge", 0.6216, 0.8831, 0.3841], ["Ge", 0.8711, 0.6253, 0.385], ["Ge", 0.0037, 0.2474, 0.3363], ["Ge", 0.2473, 0.9986, 0.3402], ["Ge", 0.0, 0.7463, 0.3399], ["Ge", 0.2504, 0.5043, 0.3367], ["Ge", 0.5029, 0.254, 0.335], ["Ge", 0.7448, 0.9948, 0.3363], ["Ge", 0.5025, 0.7531, 0.3392], ["Ge", 0.7523, 0.5074, 0.3376], ["Ge", 0.125, 0.125, 0.2948], ["Ge", 0.375, 0.375, 0.2948], ["Ge", 0.125, 0.625, 0.2948], ["Ge", 0.375, 0.875, 0.2948], ["Ge", 0.625, 0.125, 0.2948], ["Ge", 0.875, 0.375, 0.2948], ["Ge", 0.625, 0.625, 0.2948], ["Ge", 0.875, 0.875, 0.2948], ["Ge", 0.0, 0.0, 0.2527], ["Ge", 0.25, 0.25, 0.2527], ["Ge", 0.0, 0.5, 0.2527], ["Ge", 0.25, 0.75, 0.2527], ["Ge", 0.5, 0.0, 0.2527], ["Ge", 0.75, 0.25, 0.2527], ["Ge", 0.5, 0.5, 0.2527], ["Ge", 0.75, 0.75, 0.2527], ["Ge", 0.125, 0.375, 0.2106], ["Ge", 0.375, 0.125, 0.2106], ["Ge", 0.125, 0.875, 0.2106], ["Ge", 0.375, 0.625, 0.2106], ["Ge", 0.625, 0.375, 0.2106], ["Ge", 0.875, 0.125, 0.2106], ["Ge", 0.625, 0.875, 0.2106], ["Ge", 0.875, 0.625, 0.2106], ["Ge", 0.0, 0.25, 0.1685], ["Ge", 0.25, 0.0, 0.1685], ["Ge", 0.0, 0.75, 0.1685], ["Ge", 0.25, 0.5, 0.1685], ["Ge", 0.5, 0.25, 0.1685], ["Ge", 0.75, 0.0, 0.1685], ["Ge", 0.5, 0.75, 0.1685], ["Ge", 0.75, 0.5, 0.1685], ["Ge", 0.125, 0.125, 0.1263], ["Ge", 0.375, 0.375, 0.1263], ["Ge", 0.125, 0.625, 0.1263], ["Ge", 0.375, 0.875, 0.1263], ["Ge", 0.625, 0.125, 0.1263], ["Ge", 0.875, 0.375, 0.1263], ["Ge", 0.625, 0.625, 0.1263], ["Ge", 0.875, 0.875, 0.1263], ["Ge", 0.0136, 0.9895, 0.0842], ["Ge", 0.2552, 0.2514, 0.0865], ["Ge", 0.0025, 0.5002, 0.0849], ["Ge", 0.2547, 0.7433, 0.0803], ["Ge", 0.4989, 0.0029, 0.0871], ["Ge", 0.7521, 0.2532, 0.0822], ["Ge", 0.5077, 0.4942, 0.0822], ["Ge", 0.7488, 0.7492, 0.0839], ["Ge", 0.1441, 0.3889, 0.0459], ["Ge", 0.406, 0.1525, 0.048], ["Ge", 0.1371, 0.8708, 0.0355], ["Ge", 0.391, 0.6226, 0.038], ["Ge", 0.6209, 0.3652, 0.0355], ["Ge", 0.8952, 0.1283, 0.047], ["Ge", 0.6183, 0.8825, 0.0449], ["Ge", 0.8748, 0.6171, 0.0429], ["Ge", 0.0541, 0.2337, 0.0088], ["Ge", 0.2798, 0.0253, 0.0104], ["Ge", 0.9631, 0.7676, 0.9984], ["Ge", 0.285, 0.476, 0.997], ["Ge", 0.495, 0.2485, 0.9821], ["Ge", 0.7711, 0.9932, 0.0102], ["Ge", 0.5308, 0.7417, 0.9968], ["Ge", 0.732, 0.5188, 0.9949], ["O", 0.1924, 0.2205, 0.4497], ["N", 0.2949, 0.0164, 0.8505], ["Si", 0.2843, 0.4889, 0.9036], ["Si", 0.0506, 0.5737, 0.8824], ["O", 0.7132, 0.8781, 0.85], ["O", 0.4932, 0.4547, 0.7546], ["O", 0.9797, 0.3094, 0.8153], ["O", 0.4415, 0.8566, 0.5834], ["Si", 0.2129, 0.2252, 0.4974], ["O", 0.7712, 0.2056, 0.5414], ["Si", 0.1887, 0.4123, 0.7268], ["O", 0.4751, 0.5698, 0.684], ["O", 0.6608, 0.3961, 0.5562], ["O", 0.6333, 0.4377, 0.6887], ["O", 0.6464, 0.1504, 0.6704], ["O", 0.6465, 0.6137, 0.5386], ["Si", 0.0737, 0.1809, 0.9291], ["Si", 0.6781, 0.5238, 0.5752], ["O", 0.8937, 0.0542, 0.841], ["Si", 0.8481, 0.4029, 0.9145], ["N", 0.2647, 0.0361, 0.5812], ["O", 0.2072, 0.1284, 0.9238], ["O", 0.5626, 0.5364, 0.4669], ["Si", 0.1878, 0.9821, 0.8159], ["Si", 0.9478, 0.4776, 0.5907], ["O", 0.0183, 0.5011, 0.5492], ["O", 0.3766, 0.5925, 0.8917], ["O", 0.1276, 0.0714, 0.7219], ["O", 0.3133, 0.1606, 0.6494], ["Si", 0.3647, 0.7979, 0.4861], ["O", 0.1986, 0.695, 0.6507], ["O", 0.5519, 0.0315, 0.7364], ["O", 0.9197, 0.8498, 0.8747], ["N", 0.6687, 0.6661, 0.9822], ["O", 0.7845, 0.0353, 0.9042], ["Si", 0.3845, 0.4691, 0.7858], ["Si", 0.2213, 0.0719, 0.6258], ["O", 0.9693, 0.0926, 0.9472], ["Si", 0.1541, 0.928, 0.7306], ["O", 0.4614, 0.2219, 0.7075], ["O", 0.0694, 0.2921, 0.9594], ["Si", 0.4743, 0.5804, 0.8566], ["O", 0.8076, 0.8796, 0.5778], ["Si", 0.4081, 0.9173, 0.9346], ["O", 0.5309, 0.4476, 0.8605], ["O", 0.7077, 0.7219, 0.4711], ["N", 0.6743, 0.1491, 0.4374], ["O", 0.4866, 0.7342, 0.4989], ["O", 0.8117, 0.7105, 0.7898], ["O", 0.2393, 0.514, 0.9491], ["O", 0.3809, 0.3816, 0.4374], ["O", 0.8068, 0.381, 0.8694], ["Si", 0.8304, 0.1263, 0.9377], ["O", 0.1416, 0.1127, 0.5136], ["O", 0.859, 0.3496, 0.435], ["N", 0.9244, 0.1509, 0.7571], ["O", 0.9506, 0.0948, 0.5522], ["Si", 0.9018, 0.2387, 0.5526], ["O", 0.4447, 0.3612, 0.6452], ["O", 0.9036, 0.6844, 0.9554], ["O", 0.0832, 0.0052, 0.8812], ["O", 0.5632, 0.2326, 0.5161], ["Si", 0.6015, 0.6507, 0.4941], ["O", 0.269, 0.3403, 0.6961], ["O", 0.3732, 0.357, 0.8149], ["Si", 0.714, 0.7381, 0.7563], ["Si", 0.7363, 0.8572, 0.6208], ["O", 0.838, 0.4879, 0.8034], ["O", 0.8361, 0.2679, 0.9319], ["N", 0.9991, 0.9034, 0.7216], ["Si", 0.9826, 0.0574, 0.7223], ["Si", 0.0344, 0.7778, 0.8589], ["N", 0.4827, 0.1918, 0.8615], ["O", 0.4738, 0.0404, 0.5432], ["O", 0.9587, 0.301, 0.5143], ["Si", 0.4652, 0.1338, 0.508], ["O", 0.4129, 0.8242, 0.6563], ["Si", 0.598, 0.9747, 0.7785], ["Si", 0.6833, 0.7505, 0.8711], ["O", 0.7922, 0.7828, 0.72], ["O", 0.3185, 0.8842, 0.5199], ["O", 0.5545, 0.6986, 0.8615], ["Si", 0.7774, 0.1648, 0.7718], ["Si", 0.5175, 0.8531, 0.6234], ["Si", 0.6775, 0.1074, 0.6268], ["O", 0.7085, 0.7858, 0.917], ["O", 0.3825, 0.3605, 0.9879], ["O", 0.1686, 0.498, 0.8756], ["O", 0.0253, 0.2173, 0.8848], ["O", 0.1083, 0.3148, 0.751], ["O", 0.6205, 0.8354, 0.7707], ["Si", 0.2211, 0.0127, 0.8948], ["O", 0.3781, 0.856, 0.4405], ["Si", 0.5636, 0.525, 0.7207], ["Si", 0.8544, 0.6174, 0.8226], ["O", 0.3452, 0.3634, 0.8946], ["Si", 0.5345, 0.4703, 0.6537], ["O", 0.2249, 0.9401, 0.7723], ["O", 0.5092, 0.9923, 0.8154], ["Si", 0.371, 0.2684, 0.6737], ["Si", 0.2684, 0.8196, 0.6637], ["Si", 0.9314, 0.9472, 0.5721], ["Si", 0.8246, 0.9543, 0.8671], ["Si", 0.0878, 0.607, 0.6646], ["O", 0.8395, 0.8448, 0.6535], ["Si", 0.021, 0.1083, 0.8533], ["N", 0.9932, 0.6396, 0.8394], ["O", 0.8243, 0.1164, 0.6173], ["O", 0.1735, 0.354, 0.514], ["O", 0.1146, 0.8577, 0.8293], ["O", 0.9272, 0.33, 0.5898], ["Si", 0.6454, 0.2572, 0.5534], ["Si", 0.4393, 0.3284, 0.8581], ["Si", 0.4471, 0.0531, 0.8549], ["O", 0.153, 0.1142, 0.0016], ["Si", 0.9092, 0.8064, 0.6948], ["O", 0.0894, 0.1444, 0.6308], ["Si", 0.8473, 0.3603, 0.8244], ["O", 0.2095, 0.9437, 0.6497], ["O", 0.6427, 0.6229, 0.7421], ["O", 0.6136, 0.1952, 0.5954], ["O", 0.7653, 0.4749, 0.9454], ["O", 0.726, 0.0377, 0.7854], ["Si", 0.0451, 0.4159, 0.5116], ["O", 0.2698, 0.902, 0.9206], ["O", 0.0254, 0.4883, 0.4706], ["N", 0.1044, 0.1149, 0.8113], ["O", 0.2583, 0.7054, 0.4716], ["O", 0.9886, 0.9608, 0.6148], ["N", 0.9588, 0.0308, 0.4694], ["O", 0.347, 0.2108, 0.5086], ["O", 0.4118, 0.5856, 0.8128], ["O", 0.8163, 0.5377, 0.5895], ["O", 0.5893, 0.5227, 0.6131], ["O", 0.2654, 0.4832, 0.7595], ["O", 0.3915, 0.0065, 0.9728], ["N", 0.8358, 0.8662, 0.9849], ["Si", 0.0277, 0.0316, 0.5112], ["O", 0.0925, 0.708, 0.8975], ["O", 0.0156, 0.9054, 0.5362], ["O", 0.7634, 0.2612, 0.8065], ["Si", 0.5845, 0.1541, 0.7135], ["O", 0.6875, 0.2165, 0.7389], ["O", 0.6305, 0.7569, 0.6212], ["Si", 0.0401, 0.2251, 0.7812], ["O", 0.0264, 0.5328, 0.627], ["O", 0.7679, 0.6408, 0.8603], ["Si", 0.9589, 0.0866, 0.6364], ["O", 0.9873, 0.6923, 0.6835], ["O", 0.471, 0.0575, 0.4676], ["O", 0.4687, 0.7983, 0.952], ["O", 0.9183, 0.0929, 0.6817], ["Si", 0.3659, 0.9578, 0.5594], ["O", 0.2377, 0.8295, 0.7107], ["O", 0.9655, 0.4857, 0.9081], ["O", 0.7381, 0.1026, 0.9738], ["N", 0.6298, 0.9646, 0.6256], ["O", 0.4773, 0.9738, 0.897], ["Si", 0.7745, 0.7507, 0.957], ["O", 0.1209, 0.5101, 0.6988]]}, "structure_after_r2scan": {"lattice_angstrom": [[11.361, 0.0, 0.0], [0.0, 11.361, 0.0], [0.0, 0.0, 33.719]], "sites_fractional": [["Ge", 0.9374, 0.9573, 0.4249], ["Ge", 0.2766, 0.2797, 0.414], ["Ge", 0.9605, 0.4555, 0.4229], ["Ge", 0.2631, 0.7535, 0.4175], ["Ge", 0.5418, 0.0627, 0.4237], ["Ge", 0.7556, 0.2433, 0.4106], ["Ge", 0.4878, 0.4801, 0.4226], ["Ge", 0.7715, 0.7793, 0.4267], ["Ge", 0.1195, 0.3782, 0.3778], ["Ge", 0.3819, 0.1272, 0.3775], ["Ge", 0.111, 0.8744, 0.384], ["Ge", 0.379, 0.6187, 0.3777], ["Ge", 0.6223, 0.3788, 0.3759], ["Ge", 0.8802, 0.1074, 0.374], ["Ge", 0.621, 0.8812, 0.385], ["Ge", 0.8674, 0.6237, 0.3845], ["Ge", 0.0016, 0.246, 0.3365], ["Ge", 0.246, 0.9969, 0.3398], ["Ge", 0.9977, 0.7447, 0.3394], ["Ge", 0.2476, 0.5004, 0.3364], ["Ge", 0.5003, 0.2509, 0.3353], ["Ge", 0.7418, 0.9935, 0.3364], ["Ge", 0.5027, 0.7535, 0.3389], ["Ge", 0.751, 0.5046, 0.3375], ["Ge", 0.125, 0.125, 0.2948], ["Ge", 0.375, 0.375, 0.2948], ["Ge", 0.125, 0.625, 0.2948], ["Ge", 0.375, 0.875, 0.2948], ["Ge", 0.625, 0.125, 0.2948], ["Ge", 0.875, 0.375, 0.2948], ["Ge", 0.625, 0.625, 0.2948], ["Ge", 0.875, 0.875, 0.2948], ["Ge", 0.0, 0.0, 0.2527], ["Ge", 0.25, 0.25, 0.2527], ["Ge", 0.0, 0.5, 0.2527], ["Ge", 0.25, 0.75, 0.2527], ["Ge", 0.5, 0.0, 0.2527], ["Ge", 0.75, 0.25, 0.2527], ["Ge", 0.5, 0.5, 0.2527], ["Ge", 0.75, 0.75, 0.2527], ["Ge", 0.125, 0.375, 0.2106], ["Ge", 0.375, 0.125, 0.2106], ["Ge", 0.125, 0.875, 0.2106], ["Ge", 0.375, 0.625, 0.2106], ["Ge", 0.625, 0.375, 0.2106], ["Ge", 0.875, 0.125, 0.2106], ["Ge", 0.625, 0.875, 0.2106], ["Ge", 0.875, 0.625, 0.2106], ["Ge", 0.0, 0.25, 0.1685], ["Ge", 0.25, 0.0, 0.1685], ["Ge", 0.0, 0.75, 0.1685], ["Ge", 0.25, 0.5, 0.1685], ["Ge", 0.5, 0.25, 0.1685], ["Ge", 0.75, 0.0, 0.1685], ["Ge", 0.5, 0.75, 0.1685], ["Ge", 0.75, 0.5, 0.1685], ["Ge", 0.125, 0.125, 0.1263], ["Ge", 0.375, 0.375, 0.1263], ["Ge", 0.125, 0.625, 0.1263], ["Ge", 0.375, 0.875, 0.1263], ["Ge", 0.625, 0.125, 0.1263], ["Ge", 0.875, 0.375, 0.1263], ["Ge", 0.625, 0.625, 0.1263], ["Ge", 0.875, 0.875, 0.1263], ["Ge", 0.0104, 0.9913, 0.0838], ["Ge", 0.2492, 0.2554, 0.0868], ["Ge", 0.9997, 0.502, 0.0844], ["Ge", 0.2499, 0.7444, 0.0807], ["Ge", 0.4973, 0.0033, 0.0872], ["Ge", 0.7526, 0.2503, 0.0827], ["Ge", 0.5015, 0.4977, 0.0822], ["Ge", 0.7453, 0.7496, 0.0836], ["Ge", 0.1354, 0.3855, 0.0441], ["Ge", 0.3878, 0.1419, 0.0485], ["Ge", 0.1278, 0.8661, 0.0349], ["Ge", 0.3802, 0.6216, 0.0373], ["Ge", 0.6268, 0.3737, 0.0383], ["Ge", 0.8875, 0.1234, 0.0452], ["Ge", 0.6113, 0.8803, 0.0443], ["Ge", 0.8686, 0.6166, 0.0422], ["Ge", 0.0421, 0.231, 0.0078], ["Ge", 0.2624, 0.0209, 0.0096], ["Ge", 0.9475, 0.7653, 0.9964], ["Ge", 0.2779, 0.4708, 0.9964], ["Ge", 0.491, 0.2542, 0.9949], ["Ge", 0.7604, 0.9899, 0.0095], ["Ge", 0.5165, 0.7426, 0.9969], ["Ge", 0.7232, 0.5217, 0.9944], ["O", 0.1872, 0.2174, 0.4509], ["N", 0.27, 0.0079, 0.8496], ["Si", 0.2574, 0.4811, 0.9028], ["Si", 0.0221, 0.5678, 0.8816], ["O", 0.6857, 0.8733, 0.8496], ["O", 0.4713, 0.4516, 0.7523], ["O", 0.9525, 0.2996, 0.8136], ["O", 0.4257, 0.8419, 0.5799], ["Si", 0.2008, 0.2231, 0.4987], ["O", 0.7562, 0.1965, 0.5396], ["Si", 0.1653, 0.4008, 0.7253], ["O", 0.4524, 0.5635, 0.6808], ["O", 0.652, 0.3902, 0.5541], ["O", 0.6087, 0.4291, 0.6862], ["O", 0.6264, 0.1325, 0.6686], ["O", 0.6334, 0.6095, 0.5377], ["Si", 0.0495, 0.177, 0.9276], ["Si", 0.6617, 0.5176, 0.5739], ["O", 0.8673, 0.0491, 0.8406], ["Si", 0.82, 0.3969, 0.9129], ["N", 0.246, 0.0156, 0.5796], ["O", 0.1829, 0.1245, 0.922], ["O", 0.5569, 0.5344, 0.4659], ["Si", 0.162, 0.973, 0.815], ["Si", 0.9284, 0.4702, 0.5904], ["O", 0.9999, 0.4954, 0.5492], ["O", 0.3471, 0.5861, 0.8903], ["O", 0.1079, 0.0616, 0.7209], ["O", 0.2934, 0.1536, 0.6453], ["Si", 0.3614, 0.7942, 0.4822], ["O", 0.175, 0.6873, 0.6505], ["O", 0.5261, 0.0229, 0.7346], ["O", 0.8928, 0.8437, 0.8738], ["N", 0.6547, 0.6664, 0.9832], ["O", 0.7597, 0.0285, 0.9043], ["Si", 0.363, 0.4615, 0.7837], ["Si", 0.2021, 0.0617, 0.6236], ["O", 0.9458, 0.0892, 0.9463], ["Si", 0.1335, 0.918, 0.7294], ["O", 0.4401, 0.2127, 0.7038], ["O", 0.0476, 0.2879, 0.9582], ["Si", 0.4464, 0.5752, 0.8558], ["O", 0.7924, 0.868, 0.5747], ["Si", 0.3864, 0.9154, 0.9342], ["O", 0.5042, 0.4425, 0.8604], ["O", 0.7081, 0.7148, 0.4706], ["N", 0.6574, 0.1574, 0.4389], ["O", 0.4862, 0.738, 0.4953], ["O", 0.7882, 0.7018, 0.7864], ["O", 0.2206, 0.5023, 0.9493], ["O", 0.3788, 0.3768, 0.4378], ["O", 0.7794, 0.3727, 0.8678], ["Si", 0.8069, 0.1218, 0.937], ["O", 0.1299, 0.1109, 0.5155], ["O", 0.8521, 0.3481, 0.4338], ["N", 0.901, 0.1404, 0.7549], ["O", 0.9346, 0.0879, 0.5508], ["Si", 0.8858, 0.2323, 0.5512], ["O", 0.419, 0.3555, 0.6426], ["O", 0.8846, 0.6775, 0.9547], ["O", 0.0586, 0.9988, 0.8804], ["O", 0.5491, 0.2264, 0.5157], ["Si", 0.5972, 0.6485, 0.4926], ["O", 0.2448, 0.3278, 0.6945], ["O", 0.3557, 0.3473, 0.8123], ["Si", 0.6901, 0.7334, 0.7535], ["Si", 0.7196, 0.8462, 0.6176], ["O", 0.8107, 0.4792, 0.8019], ["O", 0.8103, 0.2629, 0.9308], ["N", 0.9799, 0.8931, 0.7195], ["Si", 0.9629, 0.0472, 0.7204], ["Si", 0.0069, 0.7706, 0.858], ["N", 0.4583, 0.1854, 0.8605], ["O", 0.4571, 0.0339, 0.543], ["O", 0.9446, 0.2958, 0.5135], ["Si", 0.4496, 0.1298, 0.5083], ["O", 0.394, 0.8135, 0.6528], ["Si", 0.5731, 0.9668, 0.7766], ["Si", 0.6564, 0.7445, 0.8701], ["O", 0.7668, 0.7868, 0.7181], ["O", 0.308, 0.8782, 0.5157], ["O", 0.5258, 0.6936, 0.8618], ["Si", 0.7537, 0.1554, 0.7694], ["Si", 0.501, 0.8406, 0.6203], ["Si", 0.6594, 0.0958, 0.6245], ["O", 0.687, 0.7758, 0.916], ["O", 0.3905, 0.3696, 0.9845], ["O", 0.1396, 0.4901, 0.8762], ["O", 0.9998, 0.2117, 0.8834], ["O", 0.0836, 0.305, 0.7496], ["O", 0.5944, 0.8268, 0.7697], ["Si", 0.1964, 0.0069, 0.894], ["O", 0.3738, 0.8544, 0.4371], ["Si", 0.5408, 0.5195, 0.7176], ["Si", 0.8273, 0.6099, 0.8203], ["O", 0.3166, 0.3558, 0.892], ["Si", 0.5111, 0.4624, 0.651], ["O", 0.2002, 0.9281, 0.7719], ["O", 0.4847, 0.9889, 0.8136], ["Si", 0.3479, 0.2609, 0.6709], ["Si", 0.25, 0.8099, 0.662], ["Si", 0.9155, 0.9369, 0.5692], ["Si", 0.7984, 0.9488, 0.8665], ["Si", 0.0649, 0.598, 0.6645], ["O", 0.8214, 0.8346, 0.6508], ["Si", 0.9959, 0.1016, 0.8522], ["N", 0.9642, 0.6329, 0.8387], ["O", 0.8062, 0.1027, 0.6151], ["O", 0.1592, 0.3515, 0.5148], ["O", 0.0881, 0.8502, 0.8288], ["O", 0.9075, 0.3227, 0.5888], ["Si", 0.6326, 0.2517, 0.5524], ["Si", 0.4138, 0.324, 0.8568], ["Si", 0.4212, 0.0446, 0.8534], ["O", 0.1398, 0.1125, 0.9995], ["Si", 0.887, 0.7981, 0.6932], ["O", 0.0708, 0.133, 0.6274], ["Si", 0.8202, 0.3513, 0.8226], ["O", 0.1917, 0.9342, 0.6474], ["O", 0.6218, 0.6183, 0.7377], ["O", 0.5998, 0.191, 0.5945], ["O", 0.7393, 0.4689, 0.9449], ["O", 0.7016, 0.0285, 0.7831], ["Si", 0.0303, 0.4116, 0.5117], ["O", 0.2475, 0.899, 0.9209], ["O", 0.0138, 0.486, 0.4711], ["N", 0.0793, 0.1066, 0.8103], ["O", 0.2598, 0.6974, 0.4678], ["O", 0.9726, 0.9484, 0.612], ["N", 0.9534, 0.0398, 0.4673], ["O", 0.3333, 0.2086, 0.5119], ["O", 0.3862, 0.5771, 0.8116], ["O", 0.7981, 0.5323, 0.5896], ["O", 0.5678, 0.5121, 0.6103], ["O", 0.2429, 0.4712, 0.758], ["O", 0.3729, 0.0078, 0.9715], ["N", 0.8224, 0.8639, 0.9826], ["Si", 0.0158, 0.0306, 0.5104], ["O", 0.0649, 0.7014, 0.8968], ["O", 0.0004, 0.9004, 0.5328], ["O", 0.7375, 0.2518, 0.8041], ["Si", 0.5618, 0.1434, 0.7109], ["O", 0.6637, 0.2069, 0.7364], ["O", 0.6143, 0.7449, 0.6186], ["Si", 0.0149, 0.2154, 0.7798], ["O", 0.0062, 0.5238, 0.6267], ["O", 0.7376, 0.6348, 0.857], ["Si", 0.9408, 0.0737, 0.6338], ["O", 0.9616, 0.6802, 0.6833], ["O", 0.454, 0.0589, 0.4669], ["O", 0.4496, 0.7986, 0.9525], ["O", 0.9025, 0.0815, 0.6791], ["Si", 0.3521, 0.9446, 0.5566], ["O", 0.2226, 0.8251, 0.7091], ["O", 0.9364, 0.4801, 0.907], ["O", 0.718, 0.0991, 0.9742], ["N", 0.612, 0.953, 0.6213], ["O", 0.4538, 0.9701, 0.8958], ["Si", 0.7577, 0.7476, 0.9558], ["O", 0.0984, 0.5005, 0.6982]]}, "definitions": "The barrier for holes is the channel's valence edge less the insulator's, and that for electrons is the insulator's conduction edge less the channel's. By our own rule, the glass's valence edge passes over one filled level for every 20 anions, which in oxides usually puts it 0.2 to 0.7 eV under the highest, and with nitrogen can put it further. Its conduction edge passes over up to as many empty levels that are spread over fewer than ten atoms.", "notes_on_the_results": {"why_null": "Most of this design's stacks have no gap, so charge can cross their interfaces and pin the line-up. The mean barriers are left null, as are those of each stack with no gap."}, "run_times": ["r²SCAN and HSE06 on the channel's crystal in our DFT code (8 atoms): 44 s on 16 vCPUs (Intel Xeon).", "melt, quench and vibrations of the glass with PET-MAD, 6 runs (119 atoms): 1,652 to 2,579 s each on 4 vCPUs (AMD EPYC).", "r²SCAN relaxation of the glass in our DFT code, 6 runs (119 atoms): 101 to 241 s each on 16 vCPUs (AMD EPYC, Intel Xeon).", "levels of the glass in our DFT code, once with HSE06 and twice with dielectric-dependent PBE0, 6 runs (119 atoms): 208 to 285 s each on 16 vCPUs (AMD EPYC).", "melt and quench of the insulator on the channel with PET-MAD, 10 runs (248 atoms): 564 to 1,825 s each on 16 vCPUs (AMD EPYC, Intel Xeon).", "r²SCAN relaxation of the stack in our DFT code, 10 runs (248 atoms): 279 to 970 s each on 16 vCPUs (AMD EPYC, Intel Xeon)."]}